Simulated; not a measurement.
{"series": "The ions of Ru(CO)L (L neutral), in the gas", "what_changes": "the ligand L", "about": "These values are gathered from the members' own records, and the series may have further members that aren't given here. A pair of members is compared in the methods that have both. The methods disagree on it if two put it in opposite orders, each by more than any stated margin, and it's otherwise too close to tell if one is within that margin. Signs are counted likewise. A percentage is null where the mean size is within the margin. Agreement between methods doesn't show that they're right.", "quantities": [{"quantity": "the vertical ionisation energy, in eV", "methods_and_checks": ["Single points in PySCF, in a triple-zeta basis with diffuse functions (quadruple zeta for CCSD(T)), on ωB97X-D3(BJ) structures, with a shared spin–orbit shift and, unless the value is vertical, zero-point energy. A member may never have been made. The check that follows covers only the members that are marked as within it. On 24 measured vertical ionisation energies of transition metals' compounds (d⁰ and d¹⁰ halides and oxides, metallocenes and two carbonyls), ωB97M-V is off by a mean of 0.22 eV (2.3%), which passes the limit of 5% that was set beforehand, as do its trends."], "members": [{"member": "Ru(cod)(CO) (L = cod, 1,5-cyclooctadiene)", "ωB97M-V": 6.68, "PBE0-D3(BJ)": 6.71, "r²SCAN-D4": 6.79, "B2GP-PLYP-D3(BJ)": 7.07}, {"member": "Ru(chd)(CO) (L = chd, 1,3-cyclohexadiene)", "ωB97M-V": 7.34, "PBE0-D3(BJ)": 7.32, "r²SCAN-D4": 7.33, "B2GP-PLYP-D3(BJ)": 7.51}, {"member": "Ru(C4H6)(CO) (L = C4H6, butadiene)", "ωB97M-V": 7.58, "PBE0-D3(BJ)": 7.58, "r²SCAN-D4": 7.59, "B2GP-PLYP-D3(BJ)": 7.73, "CCSD(T)": 7.68}, {"member": "Ru(dmbd)(CO) (L = dmbd, 2,3-dimethylbutadiene)", "ωB97M-V": 7.29, "PBE0-D3(BJ)": 7.27, "r²SCAN-D4": 7.28, "B2GP-PLYP-D3(BJ)": 7.44}, {"member": "Ru(C2H4)(CO) (L = C2H4, ethylene)", "note": "The triplet of Ru(C2H4)(CO) lies too close to its singlet to be sure of its spin.", "ωB97M-V": 6.98, "PBE0-D3(BJ)": 7.01, "r²SCAN-D4": 7.03, "B2GP-PLYP-D3(BJ)": 7.28, "CCSD(T)": 7.2}, {"member": "Ru(CO)2 (L = CO, carbonyl)", "ωB97M-V": 7.45, "PBE0-D3(BJ)": 7.56, "r²SCAN-D4": 7.63, "B2GP-PLYP-D3(BJ)": 7.89, "CCSD(T)": 7.74}, {"member": "Ru(CO)(N2) (L = N2, dinitrogen)", "ωB97M-V": 7.48, "PBE0-D3(BJ)": 7.63, "r²SCAN-D4": 7.84, "B2GP-PLYP-D3(BJ)": 7.68, "CCSD(T)": 7.45}, {"member": "Ru(CO)(CNMe) (L = CNMe, methyl isocyanide)", "note": "The methods disagree on the spin of Ru(CO)(CNMe): the triplet is lower in ωB97M-V, by up to 0.08 eV. The relaxed Ru(CO)(CNMe) is taken as the singlet in every method.", "ωB97M-V": 6.53, "PBE0-D3(BJ)": 6.64, "r²SCAN-D4": 6.74, "B2GP-PLYP-D3(BJ)": 7.0, "CCSD(T)": 6.85}, {"member": "Ru(CO)(PF3) (L = PF3, trifluorophosphine)", "note": "The triplet of Ru(CO)(PF3) lies too close to its singlet to be sure of its spin.", "ωB97M-V": 7.52, "PBE0-D3(BJ)": 7.57, "r²SCAN-D4": 7.58, "B2GP-PLYP-D3(BJ)": 7.9, "CCSD(T)": 7.81}, {"member": "Ru(CO)(PH3) (L = PH3, phosphine)", "note": "The methods disagree on the spin of Ru(CO)(PH3): the singlet is lower in r²SCAN-D4 and B2GP-PLYP-D3(BJ), by up to 0.29 eV. The relaxed Ru(CO)(PH3) is taken as the triplet in every method.", "ωB97M-V": 6.96, "PBE0-D3(BJ)": 7.0, "r²SCAN-D4": 7.16, "B2GP-PLYP-D3(BJ)": 7.11, "CCSD(T)": 6.95}, {"member": "Ru(CO)(PMe3) (L = PMe3, trimethylphosphine)", "note": "ωB97M-V is 0.35 eV from CCSD(T) for this value, so the main value is unsure. The triplet of Ru(CO)(PMe3) lies too close to its singlet to be sure of its spin.", "ωB97M-V": 5.93, "PBE0-D3(BJ)": 5.96, "r²SCAN-D4": 6.04, "B2GP-PLYP-D3(BJ)": 6.36, "CCSD(T)": 6.29}, {"member": "Ru(CO)(NH3) (L = NH3, ammine)", "ωB97M-V": 6.69, "PBE0-D3(BJ)": 6.72, "r²SCAN-D4": 6.85, "B2GP-PLYP-D3(BJ)": 6.87, "CCSD(T)": 6.71}, {"member": "Ru(CO)(tBu-dad) (L = tBu-dad, 1,4-di-tert-butyl-1,4-diazabutadiene)", "note": "The triplet of Ru(CO)(tBu-dad) lies too close to its singlet to be sure of its spin.", "ωB97M-V": 6.23, "PBE0-D3(BJ)": 6.24, "r²SCAN-D4": 6.27, "B2GP-PLYP-D3(BJ)": 6.63}], "agreement": {"margin": 0.05, "all methods": {"on_each_member's_sign": {"agree": 13, "disagree": 0}, "on_each_pair's_order": {"agree": 66, "disagree": 8, "too_close_to_tell": 4}}, "PBE0-D3(BJ) against ωB97M-V": {"on_each_member's_sign": {"agree": 13, "disagree": 0}, "on_each_pair's_order": {"agree": 69, "disagree": 0, "too_close_to_tell": 9}, "mean_difference": 0.0423, "mean_absolute_difference_as_percent_of_the_mean_size": 0.7, "mean_absolute_difference_in_changes_between_members_as_percent_of_their_mean_size": 9.3}, "r²SCAN-D4 against ωB97M-V": {"on_each_member's_sign": {"agree": 13, "disagree": 0}, "on_each_pair's_order": {"agree": 68, "disagree": 1, "too_close_to_tell": 9}, "mean_difference": 0.113, "mean_absolute_difference_as_percent_of_the_mean_size": 1.7, "mean_absolute_difference_in_changes_between_members_as_percent_of_their_mean_size": 19.8}, "B2GP-PLYP-D3(BJ) against ωB97M-V": {"on_each_member's_sign": {"agree": 13, "disagree": 0}, "on_each_pair's_order": {"agree": 67, "disagree": 3, "too_close_to_tell": 8}, "mean_difference": 0.293, "mean_absolute_difference_as_percent_of_the_mean_size": 4.2, "mean_absolute_difference_in_changes_between_members_as_percent_of_their_mean_size": 24.0}, "CCSD(T) against ωB97M-V": {"on_each_member's_sign": {"agree": 9, "disagree": 0}, "on_each_pair's_order": {"agree": 30, "disagree": 3, "too_close_to_tell": 3}, "mean_difference": 0.173, "mean_absolute_difference_as_percent_of_the_mean_size": 2.6, "mean_absolute_difference_in_changes_between_members_as_percent_of_their_mean_size": 28.2}}}, {"quantity": "the adiabatic ionisation energy, in eV", "methods_and_checks": ["Single points in PySCF, in a triple-zeta basis with diffuse functions (quadruple zeta for CCSD(T)), on ωB97X-D3(BJ) structures, with a shared spin–orbit shift and, unless the value is vertical, zero-point energy. A member may never have been made. Each ion has the lowest form that any start reached. Other isomers weren't searched for, and may lie lower. The check that follows covers only the members that are marked as within it. On 23 measured adiabatic ionisation energies of transition metals' compounds (small oxides, carbonyls, Cp compounds and three monofluorides), ωB97M-V is off by a mean of 0.22 eV (2.9%), which passes the limit of 5% that was set beforehand, as do its trends."], "members": [{"member": "Ru(cod)(CO) (L = cod, 1,5-cyclooctadiene)", "ωB97M-V": 6.09, "PBE0-D3(BJ)": 6.21, "r²SCAN-D4": 6.33, "B2GP-PLYP-D3(BJ)": 6.6}, {"member": "Ru(chd)(CO) (L = chd, 1,3-cyclohexadiene)", "ωB97M-V": 6.58, "PBE0-D3(BJ)": 6.67, "r²SCAN-D4": 6.75, "B2GP-PLYP-D3(BJ)": 6.95}, {"member": "Ru(C4H6)(CO) (L = C4H6, butadiene)", "ωB97M-V": 6.91, "PBE0-D3(BJ)": 7.02, "r²SCAN-D4": 7.11, "B2GP-PLYP-D3(BJ)": 7.22, "CCSD(T)": 7.14}, {"member": "Ru(dmbd)(CO) (L = dmbd, 2,3-dimethylbutadiene)", "ωB97M-V": 6.62, "PBE0-D3(BJ)": 6.71, "r²SCAN-D4": 6.78, "B2GP-PLYP-D3(BJ)": 6.92}, {"member": "Ru(C2H4)(CO) (L = C2H4, ethylene)", "note": "The triplet of Ru(C2H4)(CO) lies too close to its singlet to be sure of its spin.", "ωB97M-V": 6.8, "PBE0-D3(BJ)": 6.92, "r²SCAN-D4": 7.0, "B2GP-PLYP-D3(BJ)": 7.23, "CCSD(T)": 7.12}, {"member": "Ru(CO)2 (L = CO, carbonyl)", "note": "ωB97M-V is 0.42 eV from CCSD(T) for this value, so the main value is unsure.", "ωB97M-V": 7.21, "PBE0-D3(BJ)": 7.44, "r²SCAN-D4": 7.6, "B2GP-PLYP-D3(BJ)": 7.82, "CCSD(T)": 7.63}, {"member": "Ru(CO)(N2) (L = N2, dinitrogen)", "ωB97M-V": 7.26, "PBE0-D3(BJ)": 7.53, "r²SCAN-D4": 7.8, "B2GP-PLYP-D3(BJ)": 7.57, "CCSD(T)": 7.34}, {"member": "Ru(CO)(CNMe) (L = CNMe, methyl isocyanide)", "note": "The methods disagree on the spin of Ru(CO)(CNMe): the triplet is lower in ωB97M-V, by up to 0.08 eV. The relaxed Ru(CO)(CNMe) is taken as the singlet in every method. ωB97M-V is 0.48 eV from CCSD(T) for this value, so the main value is unsure.", "ωB97M-V": 6.08, "PBE0-D3(BJ)": 6.34, "r²SCAN-D4": 6.55, "B2GP-PLYP-D3(BJ)": 6.76, "CCSD(T)": 6.57}, {"member": "Ru(CO)(PF3) (L = PF3, trifluorophosphine)", "note": "The triplet of Ru(CO)(PF3) lies too close to its singlet to be sure of its spin.", "ωB97M-V": 7.15, "PBE0-D3(BJ)": 7.28, "r²SCAN-D4": 7.36, "B2GP-PLYP-D3(BJ)": 7.65, "CCSD(T)": 7.5}, {"member": "Ru(CO)(PH3) (L = PH3, phosphine)", "note": "The methods disagree on the spin of Ru(CO)(PH3): the singlet is lower in r²SCAN-D4 and B2GP-PLYP-D3(BJ), by up to 0.29 eV. The relaxed Ru(CO)(PH3) is taken as the triplet in every method.", "ωB97M-V": 6.5, "PBE0-D3(BJ)": 6.59, "r²SCAN-D4": 6.63, "B2GP-PLYP-D3(BJ)": 6.62, "CCSD(T)": 6.57}, {"member": "Ru(CO)(PMe3) (L = PMe3, trimethylphosphine)", "note": "ωB97M-V is 0.43 eV from CCSD(T) for this value, so the main value is unsure. The triplet of Ru(CO)(PMe3) lies too close to its singlet to be sure of its spin.", "ωB97M-V": 5.69, "PBE0-D3(BJ)": 5.78, "r²SCAN-D4": 5.89, "B2GP-PLYP-D3(BJ)": 6.22, "CCSD(T)": 6.12}, {"member": "Ru(CO)(NH3) (L = NH3, ammine)", "note": "The doublet of Ru(CO)(NH3)⁺ lies too close to its quartet to be sure of its spin.", "ωB97M-V": 6.48, "PBE0-D3(BJ)": 6.6, "r²SCAN-D4": 6.78, "B2GP-PLYP-D3(BJ)": 6.76, "CCSD(T)": 6.61}, {"member": "Ru(CO)(tBu-dad) (L = tBu-dad, 1,4-di-tert-butyl-1,4-diazabutadiene)", "note": "Ru(CO)(tBu-dad)⁺ has 1 new Ru–H contact at a bonding distance (2.01 Å). So this value isn't comparable with an intact ion's. The triplet of Ru(CO)(tBu-dad) lies too close to its singlet to be sure of its spin.", "ωB97M-V": 5.72, "PBE0-D3(BJ)": 5.96, "r²SCAN-D4": 6.18, "B2GP-PLYP-D3(BJ)": 6.36}], "agreement": {"margin": 0.05, "all methods": {"on_each_member's_sign": {"agree": 13, "disagree": 0}, "on_each_pair's_order": {"agree": 66, "disagree": 3, "too_close_to_tell": 9}}, "PBE0-D3(BJ) against ωB97M-V": {"on_each_member's_sign": {"agree": 13, "disagree": 0}, "on_each_pair's_order": {"agree": 73, "disagree": 0, "too_close_to_tell": 5}, "mean_difference": 0.151, "mean_absolute_difference_as_percent_of_the_mean_size": 2.3, "mean_absolute_difference_in_changes_between_members_as_percent_of_their_mean_size": 12.3}, "r²SCAN-D4 against ωB97M-V": {"on_each_member's_sign": {"agree": 13, "disagree": 0}, "on_each_pair's_order": {"agree": 71, "disagree": 0, "too_close_to_tell": 7}, "mean_difference": 0.282, "mean_absolute_difference_as_percent_of_the_mean_size": 4.3, "mean_absolute_difference_in_changes_between_members_as_percent_of_their_mean_size": 24.5}, "B2GP-PLYP-D3(BJ) against ωB97M-V": {"on_each_member's_sign": {"agree": 13, "disagree": 0}, "on_each_pair's_order": {"agree": 68, "disagree": 2, "too_close_to_tell": 8}, "mean_difference": 0.43, "mean_absolute_difference_as_percent_of_the_mean_size": 6.6, "mean_absolute_difference_in_changes_between_members_as_percent_of_their_mean_size": 31.1}, "CCSD(T) against ωB97M-V": {"on_each_member's_sign": {"agree": 9, "disagree": 0}, "on_each_pair's_order": {"agree": 30, "disagree": 1, "too_close_to_tell": 5}, "mean_difference": 0.28, "mean_absolute_difference_as_percent_of_the_mean_size": 4.2, "mean_absolute_difference_in_changes_between_members_as_percent_of_their_mean_size": 30.0}}}, {"quantity": "the adiabatic electron affinity, in eV"}, {"quantity": "the peak of the total cross section for ionisation by electrons, in Å²", "methods_and_checks": ["The binary-encounter-Bethe (BEB) model, on PySCF's Hartree–Fock orbitals with its threshold moved to DFT's ionisation energy, or on G₀W₀'s levels from ωB97X-D3(BJ). Both have core potentials beyond Ne. On 1 measured peak cross section of a transition metal's compound, BEB on Hartree–Fock's levels is off by 0.30 Å² (2.0%), but that is too few to judge."], "members": [{"member": "Ru(cod)(CO) (L = cod, 1,5-cyclooctadiene)", "BEB on Hartree–Fock's levels": 28.5, "BEB on G₀W₀'s levels": 33.3}, {"member": "Ru(chd)(CO) (L = chd, 1,3-cyclohexadiene)", "BEB on Hartree–Fock's levels": 23.0, "BEB on G₀W₀'s levels": 26.6}, {"member": "Ru(C4H6)(CO) (L = C4H6, butadiene)", "BEB on Hartree–Fock's levels": 18.5, "BEB on G₀W₀'s levels": 21.2}, {"member": "Ru(dmbd)(CO) (L = dmbd, 2,3-dimethylbutadiene)", "BEB on Hartree–Fock's levels": 23.7, "BEB on G₀W₀'s levels": 27.3}, {"member": "Ru(C2H4)(CO) (L = C2H4, ethylene)", "note": "The triplet of Ru(C2H4)(CO) lies too close to its singlet to be sure of its spin.", "BEB on Hartree–Fock's levels": 14.9, "BEB on G₀W₀'s levels": 17.1}, {"member": "Ru(CO)2 (L = CO, carbonyl)", "BEB on Hartree–Fock's levels": 11.6, "BEB on G₀W₀'s levels": 13.5}, {"member": "Ru(CO)(N2) (L = N2, dinitrogen)", "BEB on Hartree–Fock's levels": 11.7, "BEB on G₀W₀'s levels": 13.7}, {"member": "Ru(CO)(CNMe) (L = CNMe, methyl isocyanide)", "note": "The methods disagree on the spin of Ru(CO)(CNMe): the triplet is lower in ωB97M-V, by up to 0.08 eV. The relaxed Ru(CO)(CNMe) is taken as the singlet in every method.", "BEB on Hartree–Fock's levels": 16.1, "BEB on G₀W₀'s levels": 18.6}, {"member": "Ru(CO)(PF3) (L = PF3, trifluorophosphine)", "note": "The triplet of Ru(CO)(PF3) lies too close to its singlet to be sure of its spin.", "BEB on Hartree–Fock's levels": 13.8, "BEB on G₀W₀'s levels": 16.3}, {"member": "Ru(CO)(PH3) (L = PH3, phosphine)", "note": "The methods disagree on the spin of Ru(CO)(PH3): the singlet is lower in r²SCAN-D4 and B2GP-PLYP-D3(BJ), by up to 0.29 eV. The relaxed Ru(CO)(PH3) is taken as the triplet in every method.", "BEB on Hartree–Fock's levels": 14.0, "BEB on G₀W₀'s levels": 16.5}, {"member": "Ru(CO)(PMe3) (L = PMe3, trimethylphosphine)", "note": "The triplet of Ru(CO)(PMe3) lies too close to its singlet to be sure of its spin.", "BEB on Hartree–Fock's levels": 22.6, "BEB on G₀W₀'s levels": 26.5}, {"member": "Ru(CO)(NH3) (L = NH3, ammine)", "BEB on Hartree–Fock's levels": 13.1, "BEB on G₀W₀'s levels": 15.6}, {"member": "Ru(CO)(tBu-dad) (L = tBu-dad, 1,4-di-tert-butyl-1,4-diazabutadiene)", "note": "The triplet of Ru(CO)(tBu-dad) lies too close to its singlet to be sure of its spin.", "BEB on Hartree–Fock's levels": 37.2, "BEB on G₀W₀'s levels": 44.4}], "agreement": {"BEB on G₀W₀'s levels against BEB on Hartree–Fock's levels": {"on_each_member's_sign": {"agree": 13, "disagree": 0}, "on_each_pair's_order": {"agree": 78, "disagree": 0}, "mean_difference": 3.22, "mean_absolute_difference_as_percent_of_the_mean_size": 16.8, "mean_absolute_difference_in_changes_between_members_as_percent_of_their_mean_size": 17.8}}}, {"quantity": "the mean static electronic polarisability, in Å³", "methods_and_checks": ["ωB97M-V without its VV10 term, in PySCF, with all electrons in x2c-TZVPPall and diffuse functions. The polarisability is the electronic part alone, from the dipole in small static fields. The check that follows covers only the members that are marked as within it. On 16 measured polarisabilities (of hydrides, halides, three metallocenes and OsO4), ωB97M-V is off by a mean of 0.31 Å³ (3.6%), which passes the limit of 6% that was set beforehand, as do its trends."], "members": [{"member": "Ru(cod)(CO) (L = cod, 1,5-cyclooctadiene)", "ωB97M-V": 21.3}, {"member": "Ru(chd)(CO) (L = chd, 1,3-cyclohexadiene)", "ωB97M-V": 17.1}, {"member": "Ru(C4H6)(CO) (L = C4H6, butadiene)", "ωB97M-V": 14.5}, {"member": "Ru(dmbd)(CO) (L = dmbd, 2,3-dimethylbutadiene)", "ωB97M-V": 18.5}, {"member": "Ru(C2H4)(CO) (L = C2H4, ethylene)", "note": "The triplet of Ru(C2H4)(CO) lies too close to its singlet to be sure of its spin.", "ωB97M-V": 11.2}, {"member": "Ru(CO)2 (L = CO, carbonyl)", "ωB97M-V": 10.3}, {"member": "Ru(CO)(N2) (L = N2, dinitrogen)", "ωB97M-V": 11.6}, {"member": "Ru(CO)(CNMe) (L = CNMe, methyl isocyanide)", "note": "The methods disagree on the spin of Ru(CO)(CNMe): the triplet is lower in ωB97M-V, by up to 0.08 eV. The relaxed Ru(CO)(CNMe) is taken as the singlet in every method.", "ωB97M-V": 14.6}, {"member": "Ru(CO)(PF3) (L = PF3, trifluorophosphine)", "note": "The triplet of Ru(CO)(PF3) lies too close to its singlet to be sure of its spin.", "ωB97M-V": 11.4}, {"member": "Ru(CO)(PH3) (L = PH3, phosphine)", "note": "The methods disagree on the spin of Ru(CO)(PH3): the singlet is lower in r²SCAN-D4 and B2GP-PLYP-D3(BJ), by up to 0.29 eV. The relaxed Ru(CO)(PH3) is taken as the triplet in every method.", "ωB97M-V": 13.6}, {"member": "Ru(CO)(PMe3) (L = PMe3, trimethylphosphine)", "note": "The triplet of Ru(CO)(PMe3) lies too close to its singlet to be sure of its spin.", "ωB97M-V": 19.3}, {"member": "Ru(CO)(NH3) (L = NH3, ammine)", "ωB97M-V": 10.9}, {"member": "Ru(CO)(tBu-dad) (L = tBu-dad, 1,4-di-tert-butyl-1,4-diazabutadiene)", "note": "The triplet of Ru(CO)(tBu-dad) lies too close to its singlet to be sure of its spin.", "ωB97M-V": 29.3}]}]}